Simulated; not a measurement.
{"material": "PtGe₂ on InGaP₂(001)", "family": "semiconductors under one contact", "design": {"semiconductor": "InGaP2", "face": "(001)", "contact": "PtGe2"}, "name": "PtGe₂ on InGaP₂(001)", "semiconductor": "InGaP2", "semiconductor_face": "(001)", "contact": "PtGe2", "contact_structure": "CaCl₂ type", "contact_space_group": "Pnnm", "spin": "none, so any magnetic order is left out", "terminating_element": null, "segregated_element": null, "method": "Periodic cells of alternating semiconductor and contact, each with two interfaces and its own orientation of the contact, which takes the strain. The learned potential PET-MAD chose each cell's endings and arrangement. Our DFT code then relaxed all but the semiconductor's middle in r²SCAN (PAW, 480 eV). A barrier joins r²SCAN's Fermi level to the bulk's HSE06 band edges through the electrostatic potential in that middle, with spin–orbit coupling in the valence edge. It and the interface energy are means of the cell's two interfaces. The interface energy is against the bulk semiconductor and the strained contact, whose strain energy is the learned potential's, at the chemical potentials given, which are in the middle of any range that is left free, and against the pure element for any added atoms. That with no reservoir has each cell at the potentials that favour it least, of those that the two crystals allow with the difference between the two mixed elements held as given. A relaxation has settled once its forces are under 0.12 eV/Å and the next step promises under 0.03 eV, or once they are under 0.35 eV/Å and two steps have gained under 0.03 eV.", "check_against_measurements": {"summary": "The calculated electron barriers were compared with 84 published values, for cleanly laid metals and a few silicides on 16 semiconductors, and their difference between two semiconductors under one contact was 0.42 eV off (root mean square), or 0.38 eV without two partly finished cases. Diamond, SiC, GaN and ZnO were then set aside, as their barriers had been 0.6 to 1.2 eV off in separate checks of changing the contact, and on the other eleven it was 0.30 eV off, against 0.58 eV for predicting none, with barriers that were 0.16 eV too low on average, and nearly 0.4 eV on ZnS, ZnTe and CdTe. The difference between two contacts on one III–V crystal was worse than predicting none, and so was that between two nitrides or other such compounds on Si or Ge. On Ge, counting a later comparison, six of the seven contacts that were calculated under 0.35 eV measure 0.49 to 0.60. The ordered alloys, InAs, GaSb, AlSb, AlP, BP, BAs, BeTe, CdSe, the polar faces of CdS, compound contacts on any of these but Si and Ge, hole barriers, interface energies and the effect of changing the face are unchecked.", "properties": {"electron barrier": {"bar": "missed, with an error in a change of 0.42 eV, against a bar of 0.40 and 1.50 for predicting no change, once two partly finished cases are counted", "least_change_taken_as_resolved": "0.45 eV"}}, "failed": {"a barrier's change between two contacts on one III–V crystal": "an error in a change of 0.22 eV, against a bar of 0.40 and 0.17 for predicting no change", "a barrier's change between two nitrides or other such compounds on Si or Ge": "an error in a change of 0.36 eV, against a bar of 0.40 and 0.26 for predicting no change"}}, "notes": ["every interface is clean and at 0 K; the search lets the outer 3 to 4 Å of each crystal mix, which for a reactive metal can take up most or all of the contact, as that may be only 11 Å thick", "the search is short and can miss the lowest arrangement, and the barriers have no image lowering or band bending", "the k-mesh is shifted to leave out the zone's centre, so states at a band's very edge aren't sampled; a negative barrier means that the Fermi level lies in the band, and its size is rough", "VASP supplied the band edges' small steps from the k-mesh to the true extrema, and the spin–orbit shift", "the two mixed elements' chemical potentials differ as the energies of formation of InP and GaP do, or as nearly as the contact allows", "InGaP₂ is an ordered crystal, which stands for the alloy with equal parts"], "caution": "Some of these results are doubtful; see the notes after them.", "electron_barrier_eV": 1.04, "hole_barrier_eV": 0.69, "hse06_band_gap_eV": 1.73, "interface_energy_J_per_m2": 0.69, "interface_energy_with_no_reservoir_J_per_m2": 1.12, "values_are": "means over the cells", "cells_without_a_result": 0, "barrier_standard_error_eV": 0.07, "barrier_standard_error_is": "from the 0.14 eV by which such a contact's cells usually scatter", "chemical_potentials_against_the_elements_eV": {"In": -0.35, "Ga": -0.64, "P": -0.35, "Pt": -0.49, "Ge": -0.24}, "cells": [{"contact_face": "(100)", "contact_strains_percent": [6.6, 1.7], "area_angstrom2": 80.1, "formula": "Ga20Ge48In20P43Pt29", "electron_barrier_eV": 1.11, "hole_barrier_eV": 0.62, "interface_energy_J_per_m2": 0.69, "k_mesh": [4, 4, 1], "largest_force_eV_per_angstrom": 0.059, "relaxation_settled": true, "thickest_mixed_layer_angstrom": 0.0, "contact_atoms": 77, "contact_atoms_over_3.6_angstrom_from_the_semiconductors": 54, "structure_from_the_learned_potential": {"lattice_angstrom": [[4.002, 8.004, 0.0], [-8.004, 4.002, 0.0], [0.725, 3.733, 41.359]], "species": ["Pt", "Pt", "Pt", "Pt", "Ge", "Ge", "Ge", "Ge", "Ge", "Ge", "Ge", "Ge", "Pt", "Pt", "Pt", "Pt", "P", "P", "P", "P", "In", "In", "In", "In", "In", "P", "P", "P", "P", "P", "Ga", "Ga", "Ga", "Ga", "Ga", "P", "P", "P", "P", "P", "In", "In", "In", "In", "In", "P", "P", "P", "P", "P", "Ga", "Ga", "Ga", "Ga", "Ga", "P", "P", "P", "P", "P", "In", "In", "In", "In", "In", "P", "P", "P", "P", "P", "Ga", "Ga", "Ga", "Ga", "Ga", "P", "P", "P", "P", "P", "In", "In", "In", "In", "In", "P", "P", "P", "P", "P", "Ga", "Ga", "Ga", "Ga", "Ga", "P", "P", "P", "P", "Pt", "Pt", "Pt", "Pt", "Pt", "Ge", "Ge", "Ge", "Ge", "Ge", "Ge", "Ge", "Ge", "Pt", "Pt", "Pt", "Pt", "Ge", "Ge", "Ge", "Ge", "Ge", "Ge", "Ge", "Ge", "Pt", "Pt", "Pt", "Pt", "Ge", "Ge", "Ge", "Ge", "Ge", "Ge", "Ge", "Ge", "Pt", "Pt", "Pt", "Pt", "Ge", "Ge", "Ge", "Ge", "Ge", "Ge", "Ge", "Ge", "Pt", "Pt", "Pt", "Pt", "Ge", "Ge", "Ge", "Ge", "Ge", "Ge", "Ge", "Ge"], "cartesian_positions_angstrom": [[1.462, 6.328, -15.181], [-3.291, 11.321, -15.133], [-1.528, 5.339, -15.094], [-4.461, 4.327, -15.074], [0.987, 8.656, -14.471], [-5.568, 6.428, -14.216], [0.049, 1.62, -14.216], [-2.466, 7.526, -14.152], [-4.753, 10.127, -13.466], [-2.669, 3.785, -13.4], [-5.593, 2.875, -13.282], [-0.074, 6.223, -13.13], [-0.678, 8.617, -12.67], [-4.435, 7.838, -12.585], [-1.82, 1.615, -12.578], [-0.771, 4.217, -11.905], [3.144, 7.713, -11.62], [1.549, 4.044, -11.369], [-6.647, 3.898, -11.317], [-2.478, 8.038, -11.314], [-1.912, 5.869, -10.088], [-1.89, 2.347, -10.014], [-6.065, 6.025, -9.887], [2.108, 6.008, -9.828], [-2.052, 9.985, -9.738], [-3.955, 5.937, -8.44], [-3.917, 2.041, -8.408], [0.0, 6.067, -8.369], [-0.039, 2.001, -8.283], [-4.013, 9.98, -8.163], [-3.995, 4.009, -7.056], [-3.994, 7.919, -7.021], [-0.022, 0.018, -6.958], [0.012, 4.044, -7.044], [0.011, 8.033, -7.061], [-5.983, 4.004, -5.71], [2.004, 3.987, -5.714], [1.97, 8.01, -5.69], [-1.997, 4.012, -5.724], [-1.985, 8.0, -5.722], [-2.001, 10.005, -4.164], [-6.003, 6.003, -4.164], [2.001, 6.003, -4.164], [-2.001, 2.001, -4.164], [-2.001, 6.003, -4.164], [0.0, 10.005, -2.616], [-4.002, 6.003, -2.616], [-4.002, 10.005, -2.616], [0.0, 2.001, -2.616], [0.0, 6.003, -2.616], [-4.002, 4.002, -1.308], [-4.002, 8.004, -1.308], [0.0, 0.0, -1.308], [0.0, 4.002, -1.308], [0.0, 8.004, -1.308], [-6.003, 4.002, 0.0], [2.001, 4.002, 0.0], [2.001, 8.004, 0.0], [-2.001, 4.002, 0.0], [-2.001, 8.004, 0.0], [-2.001, 10.005, 1.549], [-6.003, 6.003, 1.549], [2.001, 6.003, 1.549], [-2.001, 2.001, 1.549], [-2.001, 6.003, 1.549], [0.0, 10.005, 3.098], [-4.002, 6.003, 3.098], [-4.002, 10.005, 3.098], [0.0, 2.001, 3.098], [0.0, 6.003, 3.098], [-4.002, 4.002, 4.406], [-4.002, 8.004, 4.406], [0.0, 0.0, 4.406], [0.0, 4.002, 4.406], [0.0, 8.004, 4.406], [-6.015, 3.995, 5.685], [2.01, 4.017, 5.725], [1.988, 7.964, 5.737], [-1.991, 3.994, 5.689], [-1.993, 8.014, 5.712], [-1.858, 5.993, 7.237], [-5.97, 5.986, 7.244], [-2.076, 1.998, 7.248], [-2.092, 10.03, 7.264], [1.982, 5.977, 7.36], [-3.884, 5.944, 8.693], [-0.017, 1.991, 8.704], [-4.109, 2.063, 8.794], [-4.016, 9.979, 8.946], [0.009, 5.961, 8.978], [-3.817, 4.044, 10.131], [-3.912, 7.845, 10.095], [3.833, 8.076, 10.124], [-0.105, 8.091, 10.158], [-0.145, 3.842, 10.252], [-5.96, 5.125, 11.206], [-5.954, 7.356, 11.289], [1.87, 8.65, 11.358], [-2.035, 7.703, 11.532], [-2.026, 2.957, 11.715], [-1.444, 5.611, 12.515], [-7.126, 3.574, 12.545], [-4.299, 4.34, 12.676], [1.99, 6.779, 12.74], [-2.612, 9.269, 13.263], [-5.594, 8.448, 13.412], [-0.504, 3.564, 13.556], [-3.415, 2.339, 13.805], [-0.018, 6.812, 14.118], [-3.09, 5.747, 14.314], [3.272, 7.888, 14.438], [-5.98, 4.83, 14.405], [-0.928, 8.943, 15.135], [-3.794, 7.982, 15.162], [1.307, 3.09, 15.219], [-1.485, 2.108, 15.344], [-2.424, 4.275, 16.241], [-5.52, 3.174, 16.223], [0.505, 5.335, 16.136], [-4.42, 10.195, 16.233], [0.995, 8.767, 16.889], [-2.036, 7.72, 17.016], [0.168, 1.795, 17.171], [-4.979, 6.748, 17.065], [-4.25, 4.506, 17.961], [-3.218, 11.535, 18.037], [-1.212, 5.566, 18.004], [1.767, 6.568, 17.92], [-3.491, 2.287, 18.88], [-2.507, 9.304, 18.923], [-0.48, 3.379, 18.987], [-5.5, 8.362, 18.925], [2.977, 7.845, 19.769], [0.035, 6.862, 19.763], [-5.97, 4.827, 19.808], [-3.004, 5.801, 19.786], [-1.751, 2.052, 20.728], [-0.739, 9.047, 20.711], [1.306, 3.048, 20.743], [-3.732, 8.033, 20.723], [-2.456, 4.259, 21.716], [-5.502, 3.226, 21.685], [0.561, 5.259, 21.633], [-4.463, 10.26, 21.645], [1.012, 8.755, 22.516], [-1.957, 7.762, 22.523], [0.025, 1.763, 22.524], [-4.946, 6.742, 22.521], [-4.278, 4.519, 23.474], [-3.286, 11.548, 23.496], [-1.137, 5.575, 23.458], [1.775, 6.555, 23.43], [-3.554, 2.306, 24.415], [-2.535, 9.338, 24.445], [-0.407, 3.336, 24.477], [-5.449, 8.355, 24.393], [2.932, 7.829, 25.277], [0.042, 6.884, 25.282], [-6.007, 4.815, 25.262], [-2.996, 5.926, 25.117]]}, "structure_relaxed_in_r2scan": {"lattice_angstrom": [[4.002, 8.004, 0.0], [-8.004, 4.002, 0.0], [0.724, 3.736, 41.302]], "species": ["Pt", "Pt", "Pt", "Pt", "Ge", "Ge", "Ge", "Ge", "Ge", "Ge", "Ge", "Ge", "Pt", "Pt", "Pt", "Pt", "P", "P", "P", "P", "In", "In", "In", "In", "In", "P", "P", "P", "P", "P", "Ga", "Ga", "Ga", "Ga", "Ga", "P", "P", "P", "P", "P", "In", "In", "In", "In", "In", "P", "P", "P", "P", "P", "Ga", "Ga", "Ga", "Ga", "Ga", "P", "P", "P", "P", "P", "In", "In", "In", "In", "In", "P", "P", "P", "P", "P", "Ga", "Ga", "Ga", "Ga", "Ga", "P", "P", "P", "P", "P", "In", "In", "In", "In", "In", "P", "P", "P", "P", "P", "Ga", "Ga", "Ga", "Ga", "Ga", "P", "P", "P", "P", "Pt", "Pt", "Pt", "Pt", "Pt", "Ge", "Ge", "Ge", "Ge", "Ge", "Ge", "Ge", "Ge", "Pt", "Pt", "Pt", "Pt", "Ge", "Ge", "Ge", "Ge", "Ge", "Ge", "Ge", "Ge", "Pt", "Pt", "Pt", "Pt", "Ge", "Ge", "Ge", "Ge", "Ge", "Ge", "Ge", "Ge", "Pt", "Pt", "Pt", "Pt", "Ge", "Ge", "Ge", "Ge", "Ge", "Ge", "Ge", "Ge", "Pt", "Pt", "Pt", "Pt", "Ge", "Ge", "Ge", "Ge", "Ge", "Ge", "Ge", "Ge"], "cartesian_positions_angstrom": [[1.327, 6.301, -15.151], [-3.212, 11.358, -15.084], [-1.516, 5.339, -14.956], [-4.443, 4.341, -15.067], [0.899, 8.646, -14.486], [-5.554, 6.455, -14.187], [0.045, 1.649, -14.161], [-2.454, 7.557, -14.063], [-4.789, 10.18, -13.499], [-2.733, 3.748, -13.358], [-5.58, 2.919, -13.214], [-0.075, 6.278, -13.012], [-0.645, 8.682, -12.555], [-4.459, 7.894, -12.526], [-1.872, 1.583, -12.609], [-0.796, 4.189, -11.94], [3.121, 7.706, -11.582], [1.519, 4.007, -11.33], [-6.687, 3.925, -11.275], [-2.495, 8.003, -11.323], [-1.936, 5.795, -10.099], [-1.854, 2.374, -10.031], [-6.074, 6.017, -9.831], [2.088, 5.998, -9.832], [-2.034, 10.006, -9.749], [-3.953, 5.933, -8.437], [-3.895, 2.033, -8.436], [-0.011, 6.076, -8.385], [-0.045, 2.006, -8.263], [-4.01, 9.947, -8.194], [-3.994, 3.994, -7.06], [-3.984, 7.907, -7.017], [-0.02, -0.002, -6.967], [0.013, 4.058, -7.034], [0.016, 8.036, -7.068], [-5.986, 4.0, -5.723], [2.01, 3.99, -5.718], [1.976, 8.007, -5.701], [-2.0, 4.014, -5.726], [-1.977, 8.002, -5.727], [-2.001, 10.005, -4.164], [-6.003, 6.003, -4.164], [2.001, 6.003, -4.164], [-2.001, 2.001, -4.164], [-2.001, 6.003, -4.164], [0.0, 10.005, -2.616], [-4.002, 6.003, -2.616], [-4.002, 10.005, -2.616], [0.0, 2.001, -2.616], [0.0, 6.003, -2.616], [-4.002, 4.002, -1.308], [-4.002, 8.004, -1.308], [0.0, 0.0, -1.308], [0.0, 4.002, -1.308], [0.0, 8.004, -1.308], [-6.003, 4.002, 0.0], [2.001, 4.002, 0.0], [2.001, 8.004, 0.0], [-2.001, 4.002, 0.0], [-2.001, 8.004, 0.0], [-2.001, 10.005, 1.549], [-6.003, 6.003, 1.549], [2.001, 6.003, 1.549], [-2.001, 2.001, 1.549], [-2.001, 6.003, 1.549], [0.0, 10.005, 3.098], [-4.002, 6.003, 3.098], [-4.002, 10.005, 3.098], [0.0, 2.001, 3.098], [0.0, 6.003, 3.098], [-4.002, 4.002, 4.406], [-4.002, 8.004, 4.406], [0.0, 0.0, 4.406], [0.0, 4.002, 4.406], [0.0, 8.004, 4.406], [-6.014, 3.996, 5.693], [2.012, 4.022, 5.729], [1.994, 7.969, 5.737], [-1.994, 3.996, 5.697], [-1.996, 8.009, 5.718], [-1.874, 5.992, 7.246], [-5.971, 5.992, 7.236], [-2.064, 1.995, 7.247], [-2.086, 10.024, 7.261], [1.994, 5.985, 7.356], [-3.905, 5.931, 8.718], [-0.008, 2.033, 8.716], [-4.095, 2.057, 8.788], [-4.002, 9.988, 8.949], [0.016, 5.97, 8.958], [-3.758, 4.026, 10.137], [-3.909, 7.848, 10.101], [3.836, 8.112, 10.106], [-0.093, 8.083, 10.14], [-0.181, 3.891, 10.268], [-6.035, 5.188, 11.325], [-5.97, 7.406, 11.301], [1.88, 8.631, 11.347], [-2.011, 7.673, 11.527], [-2.05, 2.937, 11.725], [-1.438, 5.582, 12.532], [-7.152, 3.527, 12.534], [-4.268, 4.368, 12.621], [1.985, 6.788, 12.749], [-2.601, 9.236, 13.252], [-5.628, 8.458, 13.429], [-0.496, 3.518, 13.553], [-3.437, 2.331, 13.782], [-0.026, 6.797, 14.132], [-3.092, 5.745, 14.303], [3.265, 7.901, 14.445], [-5.961, 4.835, 14.359], [-0.94, 8.942, 15.146], [-3.819, 7.98, 15.145], [1.319, 3.084, 15.251], [-1.486, 2.101, 15.344], [-2.45, 4.235, 16.229], [-5.505, 3.181, 16.21], [0.489, 5.327, 16.183], [-4.417, 10.188, 16.24], [1.001, 8.778, 16.878], [-2.061, 7.716, 17.008], [0.146, 1.814, 17.183], [-4.984, 6.759, 17.081], [-4.24, 4.514, 17.969], [-3.213, 11.542, 18.008], [-1.272, 5.547, 17.992], [1.788, 6.556, 17.923], [-3.494, 2.285, 18.895], [-2.511, 9.296, 18.901], [-0.516, 3.373, 18.995], [-5.476, 8.337, 18.956], [3.0, 7.856, 19.748], [0.015, 6.824, 19.733], [-5.989, 4.83, 19.785], [-2.995, 5.776, 19.825], [-1.766, 2.062, 20.748], [-0.755, 9.03, 20.663], [1.281, 3.04, 20.741], [-3.693, 8.031, 20.746], [-2.465, 4.29, 21.826], [-5.544, 3.215, 21.627], [0.572, 5.273, 21.608], [-4.462, 10.275, 21.609], [0.988, 8.745, 22.482], [-1.908, 7.778, 22.533], [-0.002, 1.789, 22.531], [-4.961, 6.734, 22.486], [-4.412, 4.471, 23.444], [-3.308, 11.544, 23.498], [-1.035, 5.614, 23.5], [1.813, 6.558, 23.395], [-3.641, 2.27, 24.357], [-2.475, 9.331, 24.444], [-0.413, 3.307, 24.568], [-5.426, 8.344, 24.361], [2.912, 7.875, 25.251], [0.108, 6.934, 25.304], [-6.034, 4.838, 25.278], [-3.025, 5.9, 24.997]]}}, {"contact_face": "(110)", "contact_strains_percent": [0.1, -4.7], "area_angstrom2": 48.0, "formula": "Ga12Ge26In15P24Pt16", "electron_barrier_eV": 1.11, "hole_barrier_eV": 0.62, "interface_energy_J_per_m2": 0.72, "k_mesh": [6, 4, 1], "largest_force_eV_per_angstrom": 0.083, "relaxation_settled": true, "thickest_mixed_layer_angstrom": 0.0, "contact_atoms": 42, "contact_atoms_over_3.6_angstrom_from_the_semiconductors": 30, "structure_from_the_learned_potential": {"lattice_angstrom": [[4.002, 4.002, 0.0], [-8.004, 4.002, 0.0], [-0.398, 0.378, 40.201]], "species": ["Ge", "Ge", "Ge", "Ge", "Ge", "Ge", "Pt", "Pt", "Pt", "Pt", "Ge", "In", "In", "In", "P", "P", "P", "Ga", "Ga", "Ga", "P", "P", "P", "In", "In", "In", "P", "P", "P", "Ga", "Ga", "Ga", "P", "P", "P", "In", "In", "In", "P", "P", "P", "Ga", "Ga", "Ga", "P", "P", "P", "In", "In", "In", "P", "P", "P", "Ga", "Ga", "Ga", "P", "P", "P", "In", "In", "In", "Ge", "Pt", "Pt", "Pt", "Pt", "Ge", "Ge", "Ge", "Ge", "Ge", "Ge", "Ge", "Ge", "Pt", "Pt", "Pt", "Pt", "Ge", "Ge", "Ge", "Ge", "Ge", "Ge", "Ge", "Ge", "Pt", "Pt", "Pt", "Pt", "Ge", "Ge"], "cartesian_positions_angstrom": [[-2.354, 5.388, -14.433], [-4.457, 3.395, -14.314], [-2.72, 1.61, -14.078], [-0.521, 3.735, -14.066], [-5.446, 6.456, -13.116], [0.42, 0.579, -13.003], [-1.218, 2.261, -12.254], [-3.16, 6.192, -12.254], [-5.26, 4.213, -12.015], [1.066, 3.989, -12.02], [-2.864, 3.894, -11.475], [1.953, 2.123, -10.035], [-1.895, 6.445, -9.888], [-2.009, 1.459, -9.802], [-4.0, 6.096, -8.391], [0.02, 1.933, -8.328], [0.014, 6.0, -8.311], [-3.968, 4.069, -7.068], [0.018, -0.01, -6.974], [-0.043, 3.969, -7.035], [-5.962, 4.004, -5.712], [1.98, 3.998, -5.715], [-2.01, 4.003, -5.71], [-2.001, 6.003, -4.164], [2.001, 2.001, -4.164], [-2.001, 2.001, -4.164], [-4.002, 2.001, -2.616], [-4.002, 6.003, -2.616], [0.0, 2.001, -2.616], [-4.002, 4.002, -1.308], [0.0, 0.0, -1.308], [0.0, 4.002, -1.308], [-6.003, 4.002, 0.0], [2.001, 4.002, 0.0], [-2.001, 4.002, 0.0], [-2.001, 6.003, 1.549], [2.001, 2.001, 1.549], [-2.001, 2.001, 1.549], [-4.002, 2.001, 3.098], [-4.002, 6.003, 3.098], [0.0, 2.001, 3.098], [-4.002, 4.002, 4.406], [0.0, 0.0, 4.406], [0.0, 4.002, 4.406], [-6.005, 3.992, 5.716], [2.005, 4.001, 5.714], [-2.002, 3.998, 5.698], [-1.994, 2.012, 7.262], [1.999, 1.996, 7.263], [-2.017, 5.983, 7.267], [-0.002, 5.981, 8.803], [0.001, 2.034, 8.812], [-4.012, 5.967, 8.821], [-0.016, 0.009, 10.072], [-4.042, 3.94, 10.136], [0.062, 4.029, 10.168], [-2.011, 4.004, 11.413], [-6.078, 4.006, 11.426], [2.089, 3.995, 11.49], [-2.566, 5.983, 12.903], [-1.558, 2.096, 12.997], [-5.882, 5.939, 13.132], [-0.093, 5.107, 14.585], [-4.009, 5.039, 15.124], [0.225, 2.713, 15.113], [-1.724, 6.747, 15.352], [2.204, 4.819, 15.359], [-7.406, 4.386, 16.094], [2.468, 2.534, 16.221], [-4.259, 3.449, 17.17], [-2.379, 5.248, 17.178], [-0.595, 3.508, 17.413], [-2.609, 1.616, 17.539], [-5.415, 6.406, 18.692], [-7.403, 4.4, 18.586], [0.924, 4.058, 19.492], [-1.05, 2.047, 19.512], [-3.046, 6.05, 19.498], [-5.052, 4.056, 19.507], [-0.703, 5.704, 20.391], [-2.696, 3.698, 20.418], [2.437, 4.56, 21.515], [0.438, 2.556, 21.52], [-3.812, 6.802, 21.787], [-5.816, 4.804, 21.783], [-2.665, 3.663, 22.908], [-0.668, 5.671, 22.882], [-4.313, 5.293, 23.808], [-6.322, 3.317, 23.789], [-0.313, 3.321, 23.798], [-2.319, 1.321, 23.804], [2.039, 2.953, 24.609], [0.036, 0.965, 24.709]]}, "structure_relaxed_in_r2scan": {"lattice_angstrom": [[4.002, 4.002, 0.0], [-8.004, 4.002, 0.0], [-0.34, 0.311, 40.153]], "species": ["Ge", "Ge", "Ge", "Ge", "Ge", "Ge", "Pt", "Pt", "Pt", "Pt", "Ge", "In", "In", "In", "P", "P", "P", "Ga", "Ga", "Ga", "P", "P", "P", "In", "In", "In", "P", "P", "P", "Ga", "Ga", "Ga", "P", "P", "P", "In", "In", "In", "P", "P", "P", "Ga", "Ga", "Ga", "P", "P", "P", "In", "In", "In", "P", "P", "P", "Ga", "Ga", "Ga", "P", "P", "P", "In", "In", "In", "Ge", "Pt", "Pt", "Pt", "Pt", "Ge", "Ge", "Ge", "Ge", "Ge", "Ge", "Ge", "Ge", "Pt", "Pt", "Pt", "Pt", "Ge", "Ge", "Ge", "Ge", "Ge", "Ge", "Ge", "Ge", "Pt", "Pt", "Pt", "Pt", "Ge", "Ge"], "cartesian_positions_angstrom": [[-2.341, 5.463, -14.423], [-4.493, 3.421, -14.322], [-2.743, 1.655, -14.059], [-0.533, 3.796, -14.031], [-5.485, 6.423, -13.111], [0.42, 0.577, -13.015], [-1.201, 2.282, -12.243], [-3.21, 6.205, -12.217], [-5.286, 4.21, -11.984], [1.082, 3.984, -11.963], [-2.892, 3.858, -11.56], [1.939, 2.138, -10.041], [-1.873, 6.481, -9.893], [-1.964, 1.42, -9.802], [-3.99, 6.077, -8.411], [0.034, 1.917, -8.312], [0.033, 5.977, -8.329], [-3.962, 4.05, -7.078], [0.025, -0.036, -6.974], [-0.038, 3.96, -7.03], [-5.956, 4.0, -5.72], [1.986, 3.996, -5.72], [-2.01, 4.003, -5.717], [-2.001, 6.003, -4.164], [2.001, 2.001, -4.164], [-2.001, 2.001, -4.164], [-4.002, 2.001, -2.616], [-4.002, 6.003, -2.616], [0.0, 2.001, -2.616], [-4.002, 4.002, -1.308], [0.0, 0.0, -1.308], [0.0, 4.002, -1.308], [-6.003, 4.002, 0.0], [2.001, 4.002, 0.0], [-2.001, 4.002, 0.0], [-2.001, 6.003, 1.549], [2.001, 2.001, 1.549], [-2.001, 2.001, 1.549], [-4.002, 2.001, 3.098], [-4.002, 6.003, 3.098], [0.0, 2.001, 3.098], [-4.002, 4.002, 4.406], [0.0, 0.0, 4.406], [0.0, 4.002, 4.406], [-6.007, 3.998, 5.722], [2.004, 4.01, 5.72], [-2.004, 4.006, 5.705], [-1.998, 2.02, 7.267], [1.994, 2.003, 7.268], [-2.023, 5.989, 7.275], [-0.005, 5.99, 8.814], [-0.005, 2.049, 8.827], [-4.021, 5.978, 8.832], [-0.041, 0.021, 10.075], [-4.051, 3.951, 10.138], [0.049, 4.043, 10.182], [-2.028, 4.026, 11.432], [-6.094, 4.022, 11.417], [2.077, 4.002, 11.517], [-2.592, 6.026, 12.912], [-1.52, 2.117, 12.994], [-5.878, 5.925, 13.148], [-0.144, 5.11, 14.676], [-4.035, 5.061, 15.086], [0.217, 2.712, 15.094], [-1.744, 6.776, 15.357], [2.197, 4.809, 15.328], [-7.441, 4.409, 16.123], [2.43, 2.535, 16.224], [-4.235, 3.452, 17.15], [-2.363, 5.245, 17.184], [-0.603, 3.495, 17.432], [-2.57, 1.644, 17.538], [-5.391, 6.406, 18.67], [-7.407, 4.394, 18.608], [0.928, 4.068, 19.442], [-1.036, 2.044, 19.545], [-3.041, 6.036, 19.501], [-5.046, 4.051, 19.494], [-0.703, 5.702, 20.379], [-2.697, 3.695, 20.422], [2.447, 4.532, 21.493], [0.474, 2.564, 21.492], [-3.82, 6.776, 21.778], [-5.789, 4.822, 21.777], [-2.645, 3.639, 22.89], [-0.636, 5.655, 22.842], [-4.278, 5.265, 23.835], [-6.302, 3.304, 23.717], [-0.292, 3.306, 23.772], [-2.302, 1.302, 23.772], [2.06, 2.947, 24.599], [0.048, 0.93, 24.657]]}}, {"contact_face": "(110)", "contact_strains_percent": [1.1, -5.6], "area_angstrom2": 96.1, "formula": "Ga24Ge49In24P54Pt33", "electron_barrier_eV": 0.87, "hole_barrier_eV": 0.86, "interface_energy_J_per_m2": 0.64, "k_mesh": [4, 2, 1], "largest_force_eV_per_angstrom": 0.076, "relaxation_settled": true, "thickest_mixed_layer_angstrom": 0.0, "contact_atoms": 82, "contact_atoms_over_3.6_angstrom_from_the_semiconductors": 48, "structure_from_the_learned_potential": {"lattice_angstrom": [[8.004, 0.0, 0.0], [0.0, 12.006, 0.0], [-2.856, 5.921, 38.968]], "species": ["Ge", "Ge", "Ge", "Ge", "Ge", "Ge", "Ge", "Ge", "Ge", "Ge", "Ge", "Pt", "Pt", "Pt", "Pt", "Pt", "Pt", "Pt", "Pt", "Pt", "P", "P", "P", "P", "P", "P", "In", "In", "In", "In", "In", "In", "P", "P", "P", "P", "P", "P", "Ga", "Ga", "Ga", "Ga", "Ga", "Ga", "P", "P", "P", "P", "P", "P", "In", "In", "In", "In", "In", "In", "P", "P", "P", "P", "P", "P", "Ga", "Ga", "Ga", "Ga", "Ga", "Ga", "P", "P", "P", "P", "P", "P", "In", "In", "In", "In", "In", "In", "P", "P", "P", "P", "P", "P", "Ga", "Ga", "Ga", "Ga", "Ga", "Ga", "P", "P", "P", "P", "P", "P", "In", "In", "In", "In", "In", "In", "P", "P", "P", "P", "P", "P", "Ga", "Ga", "Ga", "Ga", "Ga", "Ga", "P", "P", "P", "P", "P", "P", "Ge", "Ge", "Pt", "Pt", "Pt", "Pt", "Pt", "Pt", "Pt", "Pt", "Ge", "Ge", "Ge", "Ge", "Ge", "Ge", "Ge", "Ge", "Ge", "Ge", "Ge", "Ge", "Ge", "Ge", "Ge", "Ge", "Pt", "Pt", "Pt", "Pt", "Pt", "Pt", "Pt", "Pt", "Ge", "Ge", "Ge", "Ge", "Ge", "Ge", "Ge", "Ge", "Ge", "Ge", "Ge", "Ge", "Ge", "Ge", "Ge", "Ge", "Pt", "Pt", "Pt", "Pt", "Pt", "Pt", "Pt", "Pt", "Ge", "Ge", "Ge", "Ge"], "cartesian_positions_angstrom": [[1.363, 6.128, -15.096], [1.08, 0.117, -15.028], [1.193, 3.084, -14.973], [1.044, 9.004, -15.002], [3.514, 0.088, -14.817], [3.53, 9.04, -14.722], [3.627, 3.098, -14.653], [3.748, 6.102, -14.61], [6.581, 5.216, -13.685], [6.408, 1.797, -13.774], [6.408, 10.386, -13.737], [7.137, 8.068, -13.476], [4.094, 10.618, -12.89], [4.159, 1.422, -12.882], [4.353, 7.704, -12.805], [7.916, 0.131, -12.829], [0.037, 3.303, -12.789], [4.354, 4.528, -12.762], [0.752, 5.967, -12.686], [1.283, 9.701, -12.436], [2.196, 7.676, -11.948], [2.104, 0.033, -11.847], [2.165, 4.187, -11.788], [5.82, 0.006, -11.513], [6.145, 7.938, -11.322], [6.167, 3.876, -11.306], [1.905, 2.097, -10.143], [5.978, 10.009, -9.898], [1.97, 10.151, -9.889], [2.078, 6.014, -9.882], [6.161, 5.92, -9.823], [5.88, 1.915, -9.767], [0.006, 1.99, -8.383], [3.969, 9.998, -8.346], [4.089, 5.994, -8.338], [7.984, 10.048, -8.318], [3.825, 2.001, -8.35], [0.118, 6.015, -8.26], [-0.004, 0.031, -7.02], [0.034, 3.98, -7.024], [0.037, 8.033, -7.009], [3.943, 12.015, -7.037], [3.994, 3.992, -7.032], [4.017, 7.994, -7.034], [5.971, 0.009, -5.74], [6.014, 3.992, -5.735], [6.022, 8.01, -5.725], [1.976, 12.002, -5.699], [2.015, 3.995, -5.701], [2.032, 8.009, -5.706], [6.003, 10.005, -4.164], [6.003, 2.001, -4.164], [6.003, 6.003, -4.164], [2.001, 10.005, -4.164], [2.001, 2.001, -4.164], [2.001, 6.003, -4.164], [8.004, 10.005, -2.616], [0.0, 2.001, -2.616], [0.0, 6.003, -2.616], [4.002, 10.005, -2.616], [4.002, 2.001, -2.616], [4.002, 6.003, -2.616], [0.0, 0.0, -1.308], [0.0, 4.002, -1.308], [0.0, 8.004, -1.308], [4.002, 12.006, -1.308], [4.002, 4.002, -1.308], [4.002, 8.004, -1.308], [6.003, 0.0, 0.0], [6.003, 4.002, 0.0], [6.003, 8.004, 0.0], [2.001, 12.006, 0.0], [2.001, 4.002, 0.0], [2.001, 8.004, 0.0], [6.003, 10.005, 1.549], [6.003, 2.001, 1.549], [6.003, 6.003, 1.549], [2.001, 10.005, 1.549], [2.001, 2.001, 1.549], [2.001, 6.003, 1.549], [8.004, 10.005, 3.098], [0.0, 2.001, 3.098], [0.0, 6.003, 3.098], [4.002, 10.005, 3.098], [4.002, 2.001, 3.098], [4.002, 6.003, 3.098], [0.0, 0.0, 4.406], [0.0, 4.002, 4.406], [0.0, 8.004, 4.406], [4.002, 12.006, 4.406], [4.002, 4.002, 4.406], [4.002, 8.004, 4.406], [5.995, -0.02, 5.718], [5.996, 4.003, 5.688], [5.995, 7.995, 5.696], [2.006, 12.002, 5.703], [2.01, 4.009, 5.731], [2.012, 7.995, 5.731], [5.959, 2.011, 7.226], [6.016, 5.996, 7.237], [1.993, 1.988, 7.258], [5.969, 9.97, 7.265], [2.011, 10.016, 7.268], [2.055, 6.005, 7.315], [7.961, 2.027, 8.749], [7.994, 9.962, 8.778], [-0.008, 6.02, 8.803], [3.987, 1.973, 8.838], [4.089, 5.981, 8.868], [3.988, 9.99, 8.875], [7.754, 12.0, 9.966], [7.936, 4.023, 10.093], [0.009, 7.987, 10.171], [4.031, 3.954, 10.175], [4.052, 12.001, 10.187], [4.07, 7.988, 10.216], [1.81, 0.016, 11.194], [1.974, 4.166, 11.408], [2.04, 7.658, 11.44], [6.036, 3.759, 11.474], [6.083, 8.333, 11.496], [6.017, 0.03, 11.62], [0.856, 1.918, 12.406], [0.958, 10.398, 12.772], [2.202, 5.891, 12.99], [6.474, 1.908, 13.055], [6.447, 10.213, 13.09], [6.526, 4.689, 13.527], [2.472, 8.645, 13.481], [6.522, 7.41, 13.547], [2.585, 3.238, 13.541], [2.466, 0.323, 13.542], [4.058, 10.462, 14.052], [4.328, 1.671, 14.268], [4.245, 7.294, 14.407], [4.255, 4.763, 14.424], [6.98, 0.041, 14.918], [7.138, 3.102, 15.32], [7.102, 9.013, 15.323], [7.187, 6.043, 15.505], [1.591, 6.042, 15.663], [1.547, 8.998, 15.736], [1.57, 3.056, 15.761], [1.405, 0.07, 15.72], [4.389, 10.531, 16.539], [4.416, 1.561, 16.702], [4.447, 4.572, 16.874], [4.432, 7.519, 16.86], [6.145, 0.006, 17.5], [6.184, 3.001, 17.654], [6.205, 6.058, 17.781], [6.145, 9.106, 17.637], [2.162, 10.564, 17.611], [2.17, 1.527, 17.666], [2.171, 4.547, 17.712], [2.164, 7.554, 17.714], [7.919, 10.582, 18.553], [7.907, 1.48, 18.531], [7.923, 4.509, 18.621], [7.912, 7.613, 18.618], [2.76, 0.036, 19.631], [2.743, 3.013, 19.655], [2.75, 6.048, 19.658], [2.737, 9.102, 19.64], [5.195, -0.026, 19.88], [5.18, 3.021, 19.967], [5.187, 6.028, 20.062], [5.177, 9.082, 19.968], [0.028, 10.609, 21.011], [0.005, 1.506, 20.974], [-0.021, 4.49, 21.069], [0.006, 7.618, 21.066], [1.804, 0.084, 21.981], [1.738, 2.974, 21.967], [1.703, 6.04, 21.916], [1.753, 9.143, 21.977], [5.796, 10.553, 21.973], [5.743, 1.453, 21.849], [5.733, 4.471, 22.005], [5.748, 7.61, 21.96], [3.554, 10.588, 22.865], [3.552, 1.601, 23.059], [3.453, 4.565, 22.798], [3.466, 7.564, 22.762]]}, "structure_relaxed_in_r2scan": {"lattice_angstrom": [[8.004, 0.0, 0.0], [0.0, 12.006, 0.0], [-2.812, 5.923, 38.983]], "species": ["Ge", "Ge", "Ge", "Ge", "Ge", "Ge", "Ge", "Ge", "Ge", "Ge", "Ge", "Pt", "Pt", "Pt", "Pt", "Pt", "Pt", "Pt", "Pt", "Pt", "P", "P", "P", "P", "P", "P", "In", "In", "In", "In", "In", "In", "P", "P", "P", "P", "P", "P", "Ga", "Ga", "Ga", "Ga", "Ga", "Ga", "P", "P", "P", "P", "P", "P", "In", "In", "In", "In", "In", "In", "P", "P", "P", "P", "P", "P", "Ga", "Ga", "Ga", "Ga", "Ga", "Ga", "P", "P", "P", "P", "P", "P", "In", "In", "In", "In", "In", "In", "P", "P", "P", "P", "P", "P", "Ga", "Ga", "Ga", "Ga", "Ga", "Ga", "P", "P", "P", "P", "P", "P", "In", "In", "In", "In", "In", "In", "P", "P", "P", "P", "P", "P", "Ga", "Ga", "Ga", "Ga", "Ga", "Ga", "P", "P", "P", "P", "P", "P", "Ge", "Ge", "Pt", "Pt", "Pt", "Pt", "Pt", "Pt", "Pt", "Pt", "Ge", "Ge", "Ge", "Ge", "Ge", "Ge", "Ge", "Ge", "Ge", "Ge", "Ge", "Ge", "Ge", "Ge", "Ge", "Ge", "Pt", "Pt", "Pt", "Pt", "Pt", "Pt", "Pt", "Pt", "Ge", "Ge", "Ge", "Ge", "Ge", "Ge", "Ge", "Ge", "Ge", "Ge", "Ge", "Ge", "Ge", "Ge", "Ge", "Ge", "Pt", "Pt", "Pt", "Pt", "Pt", "Pt", "Pt", "Pt", "Ge", "Ge", "Ge", "Ge"], "cartesian_positions_angstrom": [[1.398, 6.143, -15.111], [1.035, 0.096, -15.122], [1.165, 3.098, -14.974], [1.03, 8.934, -15.01], [3.504, 0.068, -14.827], [3.534, 9.01, -14.694], [3.636, 3.122, -14.652], [3.772, 6.093, -14.592], [6.565, 5.238, -13.628], [6.401, 1.783, -13.785], [6.363, 10.396, -13.755], [7.158, 8.115, -13.451], [4.076, 10.637, -12.9], [4.158, 1.424, -12.89], [4.37, 7.678, -12.788], [7.924, 0.1, -12.87], [0.029, 3.27, -12.772], [4.351, 4.473, -12.735], [0.784, 5.951, -12.72], [1.3, 9.682, -12.4], [2.23, 7.655, -11.933], [2.093, 0.032, -11.844], [2.157, 4.175, -11.764], [5.83, 0.008, -11.557], [6.142, 7.968, -11.31], [6.189, 3.89, -11.297], [1.878, 2.079, -10.152], [5.973, 10.034, -9.898], [1.96, 10.205, -9.885], [2.107, 6.012, -9.89], [6.188, 5.934, -9.834], [5.883, 1.907, -9.786], [-0.002, 1.986, -8.384], [3.964, 10.001, -8.356], [4.11, 5.998, -8.349], [7.978, 10.047, -8.328], [3.818, 2.001, -8.379], [0.139, 6.016, -8.274], [-0.014, 0.029, -7.018], [0.032, 3.98, -7.03], [0.038, 8.03, -7.012], [3.937, 12.019, -7.043], [3.997, 3.99, -7.045], [4.02, 7.994, -7.038], [5.963, 0.009, -5.736], [6.012, 3.995, -5.736], [6.023, 8.01, -5.724], [1.971, 12.004, -5.699], [2.016, 3.996, -5.706], [2.033, 8.01, -5.707], [6.003, 10.005, -4.164], [6.003, 2.001, -4.164], [6.003, 6.003, -4.164], [2.001, 10.005, -4.164], [2.001, 2.001, -4.164], [2.001, 6.003, -4.164], [8.004, 10.005, -2.616], [0.0, 2.001, -2.616], [0.0, 6.003, -2.616], [4.002, 10.005, -2.616], [4.002, 2.001, -2.616], [4.002, 6.003, -2.616], [0.0, 0.0, -1.308], [0.0, 4.002, -1.308], [0.0, 8.004, -1.308], [4.002, 12.006, -1.308], [4.002, 4.002, -1.308], [4.002, 8.004, -1.308], [6.003, 0.0, 0.0], [6.003, 4.002, 0.0], [6.003, 8.004, 0.0], [2.001, 12.006, 0.0], [2.001, 4.002, 0.0], [2.001, 8.004, 0.0], [6.003, 10.005, 1.549], [6.003, 2.001, 1.549], [6.003, 6.003, 1.549], [2.001, 10.005, 1.549], [2.001, 2.001, 1.549], [2.001, 6.003, 1.549], [8.004, 10.005, 3.098], [0.0, 2.001, 3.098], [0.0, 6.003, 3.098], [4.002, 10.005, 3.098], [4.002, 2.001, 3.098], [4.002, 6.003, 3.098], [0.0, 0.0, 4.406], [0.0, 4.002, 4.406], [0.0, 8.004, 4.406], [4.002, 12.006, 4.406], [4.002, 4.002, 4.406], [4.002, 8.004, 4.406], [5.994, -0.014, 5.722], [5.995, 4.004, 5.694], [5.996, 7.993, 5.698], [2.007, 12.003, 5.709], [2.01, 4.012, 5.733], [2.011, 7.998, 5.733], [5.95, 2.013, 7.239], [6.018, 5.996, 7.244], [2.005, 1.989, 7.262], [5.971, 9.971, 7.263], [2.019, 10.016, 7.272], [2.052, 6.006, 7.318], [7.966, 2.03, 8.744], [7.992, 9.967, 8.772], [-0.005, 6.013, 8.811], [3.984, 1.983, 8.861], [4.083, 5.99, 8.866], [3.998, 9.987, 8.876], [7.757, 12.009, 9.958], [7.94, 4.011, 10.099], [-0.01, 7.988, 10.157], [4.032, 3.981, 10.185], [4.059, 11.991, 10.191], [4.061, 7.986, 10.213], [1.814, -0.027, 11.195], [1.979, 4.215, 11.429], [2.021, 7.659, 11.441], [6.035, 3.781, 11.482], [6.071, 8.303, 11.5], [6.022, 0.029, 11.608], [0.821, 1.883, 12.432], [0.93, 10.371, 12.724], [2.178, 5.911, 12.99], [6.437, 1.918, 13.031], [6.422, 10.186, 13.053], [6.509, 4.692, 13.534], [2.441, 8.648, 13.491], [6.501, 7.411, 13.56], [2.556, 3.225, 13.532], [2.445, 0.332, 13.559], [4.042, 10.455, 14.04], [4.311, 1.687, 14.273], [4.223, 7.281, 14.413], [4.224, 4.795, 14.397], [6.968, 0.037, 14.886], [7.111, 3.107, 15.296], [7.07, 9.015, 15.301], [7.186, 6.046, 15.513], [1.593, 6.063, 15.656], [1.508, 8.992, 15.75], [1.539, 3.078, 15.773], [1.388, 0.066, 15.743], [4.372, 10.517, 16.551], [4.389, 1.551, 16.718], [4.43, 4.603, 16.867], [4.427, 7.506, 16.872], [6.113, 0.001, 17.532], [6.153, 2.992, 17.64], [6.201, 6.06, 17.809], [6.136, 9.123, 17.641], [2.134, 10.548, 17.6], [2.13, 1.53, 17.645], [2.157, 4.576, 17.714], [2.158, 7.568, 17.727], [7.898, 10.587, 18.553], [7.87, 1.497, 18.514], [7.908, 4.502, 18.616], [7.905, 7.621, 18.615], [2.75, 0.041, 19.596], [2.736, 3.014, 19.632], [2.8, 6.047, 19.653], [2.756, 9.112, 19.632], [5.154, -0.049, 19.898], [5.155, 2.991, 19.957], [5.232, 6.014, 20.138], [5.178, 9.109, 19.98], [0.064, 10.62, 21.019], [0.033, 1.51, 20.967], [0.006, 4.481, 21.074], [0.048, 7.627, 21.074], [1.827, 0.099, 21.963], [1.754, 2.954, 21.966], [1.737, 6.032, 21.91], [1.796, 9.166, 21.981], [5.83, 10.606, 21.999], [5.757, 1.415, 21.83], [5.768, 4.334, 22.002], [5.788, 7.713, 21.955], [3.577, 10.637, 22.896], [3.58, 1.604, 23.111], [3.48, 4.527, 22.765], [3.499, 7.562, 22.759]]}}, {"contact_face": "(110)", "contact_strains_percent": [5.5, 0.5], "area_angstrom2": 80.1, "formula": "Ga20Ge36In27P43Pt24", "electron_barrier_eV": 1.07, "hole_barrier_eV": 0.66, "interface_energy_J_per_m2": 0.7, "k_mesh": [4, 4, 1], "largest_force_eV_per_angstrom": 0.1, "relaxation_settled": true, "thickest_mixed_layer_angstrom": 0.0, "contact_atoms": 60, "contact_atoms_over_3.6_angstrom_from_the_semiconductors": 30, "structure_from_the_learned_potential": {"lattice_angstrom": [[4.002, 8.004, 0.0], [-8.004, 4.002, 0.0], [-1.112, 1.497, 39.764]], "species": ["Ge", "Ge", "Ge", "Ge", "Ge", "Ge", "Ge", "Ge", "Ge", "Pt", "Pt", "Pt", "Pt", "Pt", "Pt", "P", "In", "P", "In", "In", "In", "In", "In", "P", "P", "P", "P", "P", "Ga", "Ga", "Ga", "Ga", "Ga", "P", "P", "P", "P", "P", "In", "In", "In", "In", "In", "P", "P", "P", "P", "P", "Ga", "Ga", "Ga", "Ga", "Ga", "P", "P", "P", "P", "P", "In", "In", "In", "In", "In", "P", "P", "P", "P", "P", "Ga", "Ga", "Ga", "Ga", "Ga", "P", "P", "P", "P", "P", "In", "In", "In", "In", "In", "P", "P", "P", "P", "P", "Ga", "Ga", "Ga", "Ga", "Ga", "P", "P", "P", "P", "P", "In", "In", "In", "In", "In", "P", "In", "Pt", "Pt", "Pt", "Pt", "Pt", "Pt", "Ge", "Ge", "Ge", "Ge", "Ge", "Ge", "Ge", "Ge", "Ge", "Ge", "Ge", "Ge", "Pt", "Pt", "Pt", "Pt", "Pt", "Pt", "Ge", "Ge", "Ge", "Ge", "Ge", "Ge", "Ge", "Ge", "Ge", "Ge", "Ge", "Ge", "Pt", "Pt", "Pt", "Pt", "Pt", "Pt", "Ge", "Ge", "Ge"], "cartesian_positions_angstrom": [[1.597, 7.1, -14.481], [-1.219, 8.545, -14.384], [-3.816, 9.653, -14.308], [-1.256, 1.312, -14.112], [-4.055, 2.752, -14.073], [-6.518, 3.952, -14.026], [1.272, 3.608, -13.104], [-3.83, 6.319, -13.047], [-1.173, 5.415, -12.94], [0.469, 1.436, -12.328], [1.167, 5.975, -12.273], [-2.581, 2.039, -12.206], [-4.584, 8.454, -12.188], [-4.832, 4.248, -12.059], [-1.891, 7.771, -12.044], [0.358, 8.049, -11.744], [3.56, 7.147, -11.541], [-2.564, 4.242, -11.358], [-1.76, 10.051, -10.389], [-5.869, 6.013, -10.159], [-2.047, 6.326, -9.765], [1.975, 5.292, -9.725], [-1.936, 2.089, -9.622], [-3.877, 10.009, -8.485], [0.177, 2.02, -8.334], [-0.093, 9.992, -8.346], [-4.081, 6.06, -8.293], [-0.012, 5.963, -8.278], [-4.043, 4.003, -7.046], [-3.98, 8.075, -7.035], [0.027, -0.052, -7.088], [-0.016, 3.986, -6.956], [0.033, 8.011, -7.012], [-6.018, 3.997, -5.712], [2.02, 4.021, -5.703], [2.041, 8.006, -5.733], [-2.04, 3.99, -5.713], [-1.984, 8.001, -5.714], [-2.001, 10.005, -4.164], [-6.003, 6.003, -4.164], [2.001, 6.003, -4.164], [-2.001, 2.001, -4.164], [-2.001, 6.003, -4.164], [0.0, 10.005, -2.616], [-4.002, 6.003, -2.616], [-4.002, 10.005, -2.616], [0.0, 2.001, -2.616], [0.0, 6.003, -2.616], [-4.002, 4.002, -1.308], [-4.002, 8.004, -1.308], [0.0, 0.0, -1.308], [0.0, 4.002, -1.308], [0.0, 8.004, -1.308], [-6.003, 4.002, 0.0], [2.001, 4.002, 0.0], [2.001, 8.004, 0.0], [-2.001, 4.002, 0.0], [-2.001, 8.004, 0.0], [-2.001, 10.005, 1.549], [-6.003, 6.003, 1.549], [2.001, 6.003, 1.549], [-2.001, 2.001, 1.549], [-2.001, 6.003, 1.549], [0.0, 10.005, 3.098], [-4.002, 6.003, 3.098], [-4.002, 10.005, 3.098], [0.0, 2.001, 3.098], [0.0, 6.003, 3.098], [-4.002, 4.002, 4.406], [-4.002, 8.004, 4.406], [0.0, 0.0, 4.406], [0.0, 4.002, 4.406], [0.0, 8.004, 4.406], [-6.005, 4.002, 5.712], [2.003, 3.998, 5.71], [2.005, 8.002, 5.718], [-2.004, 3.994, 5.709], [-2.0, 7.993, 5.708], [-2.004, 9.998, 7.25], [-2.022, 5.992, 7.259], [1.993, 5.997, 7.265], [-6.001, 6.004, 7.265], [-1.986, 2.002, 7.271], [-0.002, 9.977, 8.794], [-4.002, 10.004, 8.804], [-0.022, 5.959, 8.808], [-4.01, 5.989, 8.827], [0.015, 2.047, 8.834], [-0.021, 7.96, 10.077], [-7.986, 4.028, 10.084], [-3.986, 3.96, 10.113], [-4.039, 8.007, 10.124], [0.015, 4.022, 10.213], [1.984, 7.949, 11.332], [-2.019, 7.986, 11.399], [-5.979, 3.993, 11.399], [-2.017, 3.958, 11.501], [2.023, 4.058, 11.557], [-2.177, 9.983, 12.96], [-2.262, 6.048, 12.998], [-2.056, 1.825, 13.008], [-5.79, 5.97, 13.02], [2.426, 6.127, 13.089], [0.001, 1.23, 14.489], [-3.784, 3.611, 14.689], [-3.741, 10.668, 15.064], [-4.083, 6.196, 15.115], [1.803, 7.949, 15.258], [-0.842, 9.305, 15.25], [1.016, 3.271, 15.292], [-1.402, 4.88, 15.327], [0.788, 5.777, 15.936], [-4.71, 8.461, 15.902], [-1.941, 7.221, 15.974], [-1.98, 10.699, 16.968], [0.823, 9.299, 17.091], [3.489, 7.934, 17.123], [-4.761, 5.038, 17.283], [-2.026, 3.583, 17.369], [0.552, 2.207, 17.441], [-1.948, 7.177, 18.504], [-4.619, 8.518, 18.458], [0.709, 5.852, 18.496], [-2.401, 9.64, 19.256], [2.927, 6.933, 19.329], [0.271, 8.306, 19.318], [-3.083, 4.946, 19.249], [-5.712, 6.296, 19.292], [-0.406, 3.63, 19.332], [-4.188, 2.749, 20.085], [-6.826, 4.066, 20.111], [-1.51, 1.393, 20.144], [-4.044, 6.288, 21.217], [1.262, 3.579, 21.236], [-1.426, 4.965, 21.226], [-2.901, 8.583, 21.503], [2.39, 5.859, 21.51], [-0.287, 7.265, 21.544], [-4.172, 2.807, 22.63], [-6.808, 4.105, 22.632], [-1.482, 1.447, 22.658], [-4.563, 5.269, 23.472], [0.734, 2.512, 23.462], [-1.941, 3.911, 23.448], [-1.284, 8.616, 23.512], [-3.954, 9.886, 23.427], [1.423, 7.2, 23.42], [-2.38, 6.373, 24.298], [-5.059, 7.683, 24.205], [0.3, 5.001, 24.175]]}, "structure_relaxed_in_r2scan": {"lattice_angstrom": [[4.002, 8.004, 0.0], [-8.004, 4.002, 0.0], [-1.022, 1.556, 39.759]], "species": ["Ge", "Ge", "Ge", "Ge", "Ge", "Ge", "Ge", "Ge", "Ge", "Pt", "Pt", "Pt", "Pt", "Pt", "Pt", "P", "In", "P", "In", "In", "In", "In", "In", "P", "P", "P", "P", "P", "Ga", "Ga", "Ga", "Ga", "Ga", "P", "P", "P", "P", "P", "In", "In", "In", "In", "In", "P", "P", "P", "P", "P", "Ga", "Ga", "Ga", "Ga", "Ga", "P", "P", "P", "P", "P", "In", "In", "In", "In", "In", "P", "P", "P", "P", "P", "Ga", "Ga", "Ga", "Ga", "Ga", "P", "P", "P", "P", "P", "In", "In", "In", "In", "In", "P", "P", "P", "P", "P", "Ga", "Ga", "Ga", "Ga", "Ga", "P", "P", "P", "P", "P", "In", "In", "In", "In", "In", "P", "In", "Pt", "Pt", "Pt", "Pt", "Pt", "Pt", "Ge", "Ge", "Ge", "Ge", "Ge", "Ge", "Ge", "Ge", "Ge", "Ge", "Ge", "Ge", "Pt", "Pt", "Pt", "Pt", "Pt", "Pt", "Ge", "Ge", "Ge", "Ge", "Ge", "Ge", "Ge", "Ge", "Ge", "Ge", "Ge", "Ge", "Pt", "Pt", "Pt", "Pt", "Pt", "Pt", "Ge", "Ge", "Ge"], "cartesian_positions_angstrom": [[1.58, 7.121, -14.518], [-1.28, 8.524, -14.407], [-3.896, 9.622, -14.306], [-1.278, 1.32, -14.062], [-4.19, 2.761, -14.087], [-6.594, 3.939, -14.032], [1.304, 3.6, -13.109], [-3.858, 6.307, -13.023], [-1.194, 5.36, -12.956], [0.484, 1.454, -12.305], [1.142, 5.974, -12.282], [-2.704, 2.072, -12.207], [-4.565, 8.466, -12.134], [-4.856, 4.226, -12.035], [-1.867, 7.74, -12.054], [0.372, 8.046, -11.763], [3.587, 7.15, -11.527], [-2.599, 4.268, -11.346], [-1.818, 9.988, -10.33], [-5.83, 6.058, -10.167], [-2.005, 6.313, -9.743], [2.039, 5.207, -9.733], [-1.898, 2.09, -9.653], [-3.864, 10.019, -8.449], [0.2, 2.023, -8.339], [-0.059, 10.002, -8.363], [-4.047, 6.056, -8.289], [0.051, 5.952, -8.298], [-4.029, 4.006, -7.044], [-3.962, 8.061, -7.022], [0.029, -0.032, -7.074], [-0.006, 3.986, -6.962], [0.057, 8.01, -7.029], [-6.008, 4.001, -5.714], [2.028, 4.019, -5.702], [2.044, 8.01, -5.729], [-2.028, 3.99, -5.716], [-1.961, 8.0, -5.72], [-2.001, 10.005, -4.164], [-6.003, 6.003, -4.164], [2.001, 6.003, -4.164], [-2.001, 2.001, -4.164], [-2.001, 6.003, -4.164], [0.0, 10.005, -2.616], [-4.002, 6.003, -2.616], [-4.002, 10.005, -2.616], [0.0, 2.001, -2.616], [0.0, 6.003, -2.616], [-4.002, 4.002, -1.308], [-4.002, 8.004, -1.308], [0.0, 0.0, -1.308], [0.0, 4.002, -1.308], [0.0, 8.004, -1.308], [-6.003, 4.002, 0.0], [2.001, 4.002, 0.0], [2.001, 8.004, 0.0], [-2.001, 4.002, 0.0], [-2.001, 8.004, 0.0], [-2.001, 10.005, 1.549], [-6.003, 6.003, 1.549], [2.001, 6.003, 1.549], [-2.001, 2.001, 1.549], [-2.001, 6.003, 1.549], [0.0, 10.005, 3.098], [-4.002, 6.003, 3.098], [-4.002, 10.005, 3.098], [0.0, 2.001, 3.098], [0.0, 6.003, 3.098], [-4.002, 4.002, 4.406], [-4.002, 8.004, 4.406], [0.0, 0.0, 4.406], [0.0, 4.002, 4.406], [0.0, 8.004, 4.406], [-6.006, 4.003, 5.715], [2.002, 3.997, 5.712], [2.004, 8.002, 5.718], [-2.005, 3.997, 5.712], [-2.001, 7.998, 5.712], [-2.004, 10.0, 7.257], [-2.022, 5.996, 7.263], [1.994, 5.995, 7.265], [-6.004, 6.002, 7.271], [-1.983, 2.001, 7.27], [0.006, 9.977, 8.797], [-4.005, 10.003, 8.808], [-0.02, 5.965, 8.806], [-4.011, 5.987, 8.832], [0.011, 2.045, 8.84], [-0.017, 7.962, 10.078], [-7.991, 4.024, 10.092], [-3.984, 3.957, 10.115], [-4.045, 8.003, 10.126], [0.009, 4.026, 10.206], [1.98, 7.949, 11.346], [-2.017, 7.981, 11.394], [-5.979, 3.975, 11.393], [-2.013, 3.972, 11.512], [2.004, 4.062, 11.543], [-2.177, 9.967, 12.958], [-2.342, 6.058, 13.006], [-2.015, 1.846, 13.008], [-5.8, 5.957, 12.982], [2.412, 6.11, 13.094], [0.032, 1.205, 14.451], [-3.796, 3.592, 14.694], [-3.73, 10.647, 15.058], [-4.12, 6.187, 15.103], [1.844, 7.889, 15.26], [-0.931, 9.313, 15.279], [1.007, 3.192, 15.307], [-1.384, 4.872, 15.361], [0.821, 5.72, 15.942], [-4.713, 8.457, 15.908], [-1.97, 7.182, 15.982], [-1.997, 10.719, 17.005], [0.808, 9.271, 17.047], [3.492, 7.925, 17.148], [-4.753, 5.065, 17.295], [-2.06, 3.572, 17.386], [0.565, 2.173, 17.472], [-1.958, 7.182, 18.516], [-4.626, 8.545, 18.461], [0.738, 5.872, 18.495], [-2.407, 9.64, 19.294], [2.944, 6.946, 19.354], [0.257, 8.306, 19.313], [-3.11, 4.93, 19.268], [-5.709, 6.316, 19.309], [-0.406, 3.619, 19.309], [-4.203, 2.727, 20.091], [-6.838, 4.06, 20.124], [-1.522, 1.376, 20.133], [-4.047, 6.311, 21.205], [1.262, 3.603, 21.219], [-1.42, 4.977, 21.189], [-2.906, 8.592, 21.532], [2.401, 5.867, 21.52], [-0.268, 7.274, 21.563], [-4.144, 2.858, 22.634], [-6.795, 4.14, 22.635], [-1.467, 1.497, 22.638], [-4.558, 5.299, 23.463], [0.741, 2.544, 23.438], [-1.934, 3.954, 23.441], [-1.26, 8.653, 23.525], [-3.946, 9.895, 23.44], [1.45, 7.21, 23.414], [-2.359, 6.394, 24.279], [-5.052, 7.694, 24.217], [0.306, 5.025, 24.175]]}}], "notes_on_the_results": {"notes": ["in cell 3 the two interfaces together are rich in the semiconductor's anions, as the search could choose among a face's endings and add atoms; a real contact with fewer to draw on could have another barrier", "the search could add or remove atoms at the chemical potentials given, as if from a reservoir, and the interface energy includes what that gained; had the two crystals been their only source, with pure elements left over or the alloy's proportions shifted, the same cells would give 1.12 J/m², or less if those elements reacted in turn", "along (001) this ordered alloy is a stack of pure planes, and the search tried only three of each face's four endings, so which parent compound's layer meets the contact, and a surplus of up to a plane, may come from that limit or from only a slight preference"]}, "run_times": ["structure search with the learned potential PET-MAD, 5 runs (93 to 184 atoms): 552 to 989 s each on 16 vCPUs (AMD EPYC).", "r²SCAN relaxation in our DFT code, 4 runs (93 to 184 atoms): 119 to 315 s each on 16 vCPUs (AMD EPYC).", "r²SCAN single point in our DFT code (160 atoms): 678 s on 60 vCPUs (AMD EPYC).", "r²SCAN single point in our DFT code (93 atoms): 117 s on 16 vCPUs (AMD EPYC).", "r²SCAN single point in our DFT code, 2 runs (150 to 184 atoms): 81 to 180 s each on 60 vCPUs (AMD EPYC)."]}